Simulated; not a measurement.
{"material": "amorphous Mg₅₆Si₃₃Al₆Ti₅ oxide", "family": "silicate, aluminate and oxynitride glasses", "design": {"Al": 6, "Mg": 56, "Sr": 0, "La": 0, "Y": 0, "Sc": 0, "Ta": 0, "Ti": 5, "nitrogen": 0}, "nominal_atomic_percent": {"Mg": 23.24, "Si": 13.69, "Al": 2.49, "Ti": 2.08, "O": 58.51}, "method": "A learned potential (a NEP fitted to r²SCAN) cooled 16 melts of about 400 atoms from 3734 K at 7 K/ps in LAMMPS. Anions were kept from pairing in the melts, and any percentage of N in the name is of the anions. The densities and neighbours are the potential's, at 300 K, over the 16 that stayed amorphous. The mean coordination counts the anions around a cation, which lie within 2.4 Å of Al, 2.7 Å of Mg, 2.1 Å of Si and 2.55 Å of Ti. The neighbours are counted in the same way. The rest are means over small cells, which the potential quenched faster. r²SCAN in the DFT code relaxed the atoms without spin, in a cell whose volume the potential had set, and HSE06 was run on the result. A gap lies between a cell's highest filled and lowest empty levels at Γ, so tail and defect states count. The formation energy is from the elements' crystals and O₂ and N₂ molecules, with no correction. The quench is many orders of magnitude faster than any real melt's, and the glass has no hydrogen or pores, so a deposited film may be denser or lighter. This composition may crystallise or unmix when it is really melted.", "check_against_measurements": {"summary": "This method's density was compared with 56 measurements on bulk silicate, aluminate and oxynitride glasses, of which 23 were new after the potential's last refit. It was 4% low on average and 11% low at worst, in the only glass with Ta, and a change between two glasses was off by 3.7% (root mean square). Only one glass had Ti, and every one with nitrogen also had Mg, Sr, Sc, Y or La. The number density is the same quantity over the known mean mass, so it has the same errors. No deposited film was compared, and nor was any gap, formation energy or coordination number.", "properties": {"density": {"bar": "met", "least_change_taken_as_resolved": "8%"}, "number density": {"bar": "met", "least_change_taken_as_resolved": "8%"}}}, "density_g_per_cm3": {"mean": 2.793, "standard_error": 0.009}, "atoms_per_nm3": {"mean": 81.979, "standard_error": 0.277}, "mean_coordination": {"mean": 4.552, "standard_error": 0.013}, "formation_energy_ev_per_atom": {"mean": -2.943, "standard_error": 0.008}, "r2scan_gap_ev": {"mean": 3.748, "standard_error": 0.184}, "hse06_gap_ev": {"mean": 5.063, "standard_error": 0.181}, "each_glass_density_g_per_cm3": [2.749, 2.823, 2.814, 2.845, 2.807, 2.741, 2.795, 2.733, 2.806, 2.843, 2.74, 2.796, 2.796, 2.759, 2.824, 2.814], "neighbours": {"Al": {"O": {"number": 4.156, "distance_angstrom": 1.788}}, "Mg": {"O": {"number": 4.882, "distance_angstrom": 2.087}}, "Si": {"O": {"number": 4.001, "distance_angstrom": 1.637}}, "Ti": {"O": {"number": 4.97, "distance_angstrom": 1.939}}}, "small_cells": {"asked": 6, "relaxed": 6, "with_hse06": 6, "whose_relaxation_ended_early": 0, "with_crystalline_order": 0}, "run_times": ["a learned potential's quench at 7 K/ps in LAMMPS, 4 melts to a run, 4 runs (400 atoms): 2,890 to 4,595 s each on 4 vCPUs (AMD EPYC, Intel Xeon).", "a learned potential's quench of 6 small cells in LAMMPS (82 atoms): 297 s on 4 vCPUs (AMD EPYC).", "r²SCAN relaxation, 6 runs (79 to 82 atoms): 27 to 50 s each on 16 vCPUs (AMD EPYC, Intel Xeon).", "r²SCAN single point, 6 runs (79 to 82 atoms): 5 to 22 s each on 16 vCPUs (AMD EPYC, Intel Xeon).", "HSE06 single point, 6 runs (79 to 82 atoms): 16 to 37 s each on 16 vCPUs (AMD EPYC, Intel Xeon)."]}